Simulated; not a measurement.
{"reaction": "[MoO₃(OH)]⁻ + C₂H₄O₃ ⇌ [MoO₂(C₂H₂O₃)(OH)(H₂O)]⁻", "what": "Exchange of hydroxide, oxide or water for C₂H₄O₃, to give Mo(VI) with 1 × glycolate, at a net charge of −1", "ligand": {"name": "glycolate", "as_a_neutral_molecule": "C₂H₄O₃", "SMILES_without_its_movable_protons,_and_with_its_donors_numbered": "[O-:1]CC([O-:2])=[O:3]"}, "about": "An equilibrium in water at 25 °C and infinite dilution, of the sort that decides what wet etches, cleans and polishes dissolve and keep in solution. A complex here has one central atom, and is given in its lowest form found, with whatever number of bound waters that has. Ions and ligands are crossed to fill series, so many of these species would really precipitate, polymerise or react further, or form too slowly to be seen, and none of that is considered.", "series": ["Exchange of hydroxide, oxide or water for C₂H₄O₃, to give M(VI) with 1 × glycolate, at a net charge of −1", "Exchange of hydroxide, oxide or water for L, with a charge of 0, to give Mo(VI) with 1 × L, at a net charge of −1", "Exchange of hydroxide, oxide or water for C₂H₄O₃, to give Mo(VI) with n × glycolate, at a net charge of −1", "Exchange of hydroxide, oxide or water for C₂H₄O₃, to give Mo(VI) with 1 × glycolate, at a net charge of q"], "method": {"solvent": "There are two models of the water, both inside a continuum. The fuller one gives each solute 12 explicit outer waters, beyond any that are bound to its centre. The other has no outer waters. The continuum has no hydrogen bonds, and hydrates small or highly charged ions too weakly, so without outer waters a reaction that neutralises charge is often too favourable by many powers of ten.", "structures": "The learned potential OrbMol-v2, with a cheap continuum and corrections from DFT, searched the number of bound waters, the donors, the protons' places, the shape and the conformation. The lowest forms were then relaxed in B3LYP-D4 by PySCF, in C-PCM water with SMD's radii, with def2-SVP on H to F, def2-TZVP on heavier atoms (less the main groups' f functions), and diffuse functions on N, chalcogens and halogens. They were ranked by their free energy in ωB97M-V, the main method, less 8 kJ/mol for each bound water, which is our estimate of its gain from outer waters. The lowest was given outer waters, as were any close second and any likely form with one or two more bound waters, which may last only among outer ones. The lowest of those was then taken, by that method and the potential's vibrations, or by DFT's own where those were in doubt. It's used in every method. The model with no outer waters uses the form from which that cluster was begun, which needn't be its own lowest. Except under its clusters, a species is described below as it is with no outer waters.", "outer_waters": "The learned potential searched about 250 arrangements of the outer waters on that form, and B3LYP-D4 relaxed the whole of the likeliest cluster in which the solute keeps its protons and ligands. Its vibrations are from one-sided differences of DFT's forces, less the potential's estimate of their anharmonic error. A solute X has the chemical potential of X(H₂O)₁₂, less that of (H₂O)₁₂ at a twelfth of the liquid's concentration. One minimum so stands for the liquid's many arrangements. Bound waters may come off as it relaxes, which leaves more than 12 outer ones, and those further ones are subtracted at water's own chemical potential. The solute's conformation isn't searched again among the waters, so it may keep an inner hydrogen bond that they would really open. A free ligand, or an ion with only water's ligands, usually has the mean of two or three independent searches. Any CCSD(T) value with outer waters is ωB97M-V's, plus what CCSD(T) changes in the reaction without them, in which each proton is for this counted as H₃O⁺ less H₂O. There is none if a species has another form among the waters.", "free_energies": "All methods share the terms for nuclear motion: a rigid rotor with B3LYP-D4's unscaled harmonic vibrations, from differences of its forces, with Grimme's free-rotor entropy for modes under about 100 cm⁻¹. Small imaginary wavenumbers, which waters' nearly free turns often give, count as real. The terms include the spin's multiplicity and the symmetry number, which for a complex and its clusters is that of its donors on the nearest ideal polyhedron, halved if it's chiral and its ligand isn't. A linear complex has the whole molecule's, if that is larger. Other forms, conformers and orbital degeneracy aren't counted. Solutes are at 1 mol/L, and water is the pure liquid.", "stand_ins": "So it searched again, with a closed-shell element standing in for the centre, for the forms and outer waters of [MoO₃(OH)]⁻, and for the forms and outer waters of [MoO₂(C₂H₂O₃)(OH)(H₂O)]⁻. DFT relaxed both results with the real element, and the second was taken if it was clearly lower or a new form.", "energies": "Final energies are single points by PySCF, in the def2-TZVPD basis with density fitting, in SMD's continuum of water at 25 °C, with SMD18's radii for Br and I and at least 2 Å for each metal. Elements past Kr have def2's scalar-relativistic core potentials, and there is no other relativity, no spin–orbit coupling and no counterpoise correction. The second continuum is C-PCM, with 1.2 times the van der Waals radii (1.32 Å for H, and at least 2.4 Å for metals) and no surface tensions. The values in a vacuum are on the same structures. There most ions with two or more negative charges don't bind their last electrons, which only the basis holds in. CCSD(T) is a composite estimate of its basis limit in a vacuum, with ωB97M-V's solvation energy added: Hartree–Fock in quadruple zeta, MP2's correlation extrapolated from triple and quadruple zeta (both by PySCF), and Psi4's DLPNO-CCSD(T) less its local MP2 in triple zeta, with its normal cut-offs, but for a tight one on pairs and looser ones on triples. The bases are jun-cc-pV(n+d)Z for H, B to F and Al to Cl, cc-pwCVnZ for the d block, and aug-cc-pwCVnZ less its highest diffuse shell for the heavier p block, with core potentials from Cu on. The d block's outer cores and the heavier p block's d shells are correlated, and other cores are frozen. On 14 small reactions of ours, the local approximation was 0.014 eV (0.6% of their mean size) from canonical CCSD(T) on average, and at most 0.04 eV (3%), and bound every complex a little too weakly. The local approximation can err more for a metal's oxo ions than for other species. On seven such reactions it was within 0.04 eV of canonical CCSD(T) for four, and off by 1.0, 2.2 and 2.3 powers of ten for the rest, the last being for HMnO₄'s pKa with no outer waters, which it puts at −2.0 against the canonical −4.3 (about 50% off).", "water": "With outer waters, a water molecule's chemical potential is the step from (H₂O)₁₂ to (H₂O)₁₃, by the means of about 16 searches of each. Without them, it's that of one molecule in the continuum, at 55.34 mol/L.", "properties": "Charges, spins and Wiberg's bond orders are of ωB97M-V's orbitals in SMD, in intrinsic atomic orbitals that are built on the free atoms' Hartree–Fock orbitals. The frontier levels are that calculation's too, where the lowest empty one is often a diffuse state, and the dipole is about the centre of mass.", "tests": "Of 464 species that were searched again with twice the starts, 13 came out over 14 kJ/mol lower with outer waters, which is 2.5 powers of ten in a constant, and 13 as much higher. The largest fall was 25 kJ/mol. Of 925 searches of outer waters on ions that had several, 1 ended over 25 kJ/mol above their middle one, or the lower of two. Such a stray is left out, but wouldn't be noticed in a complex with a ligand, which nearly always has only one. In 189 reactions with no outer waters, ωB97M-V/def2-QZVPPD was 2.9 kJ/mol from the main method on average (4.2% of their free energies' mean size). In 189 reactions with no outer waters, ωB97M-V by Psi4 was 0.9 kJ/mol from the main method on average (1.3% of their free energies' mean size).", "runs": "The runs below include those on rival forms, whose warnings needn't apply to the forms that are used."}, "results": [{"model": "with 12 outer waters", "equation": "[MoO₃(OH)]⁻ + C₂H₄O₃ ⇌ [MoO₂(C₂H₂O₃)(OH)(H₂O)]⁻", "known_error": "We found too few measured constants of this sort to check it. As a rough guide, this is the check of our binding constants. Against 553 binding constants that were measured, or follow from measured constants, ωB97M-V's values with 12 outer waters were 2.5 powers of ten off on average (50% of their mean size), with a mean error of +1.8.", "scatter": "Independent searches of one solute's outer waters scatter by about 6 kJ/mol, which here is a standard deviation of about 1.3 in the value.", "log₁₀ K of exchange": {"ωB97M-V": 5.7, "PBE0-D3(BJ)": 2.6, "r²SCAN-D4": 5.1, "CCSD(T)": 5.3}, "agreement": "The 4 methods agree in sign, and span 3.1, or 54% of ωB97M-V's value. They share the structures and the model of the water, whose errors aren't in that spread."}, {"model": "with no outer waters", "equation": "[MoO₃(OH)]⁻ + C₂H₄O₃ ⇌ [MoO₂(C₂H₂O₃)(OH)(H₂O)]⁻", "known_error": "We found too few measured constants of this sort to check it. As a rough guide, this is the check of our binding constants. Against 553 binding constants that were measured, or follow from measured constants, ωB97M-V's values with no outer waters were 9.3 powers of ten off on average (185% of their mean size), with a mean error of +9.3.", "log₁₀ K of exchange": {"ωB97M-V": 1.7, "PBE0-D3(BJ)": 0.7, "r²SCAN-D4": 3.0, "LC-ωPBE-D3(BJ)": 1.5, "CCSD(T)": 1.4}, "agreement": "The 5 methods agree in sign, and span 2.3, or 135% of ωB97M-V's value. They share the structures and the model of the water, whose errors aren't in that spread.", "in_another_continuum": {"ωB97M-V in C-PCM": 3.7}}], "free_energy's_parts_kJ_per_mol": {"ωB97M-V energy in a vacuum": -108.1, "ωB97M-V SMD solvation": 55.2, "B3LYP-D4 nuclear motion, with spin and symmetry": 43.0, "total with no outer waters": -10.0, "ωB97M-V change to the model with outer waters": -22.5, "total with 12 outer waters": -32.5}, "species": [{"species": "[MoO₃(OH)]⁻", "spin": "singlet", "coordination_number": 4, "shape": "tetrahedral", "bonds_to_the_centre": [{"donor": "O", "B3LYP-D4_lengths_Å": [1.736, 1.738, 1.738], "ωB97M-V_bond_orders": [1.5, 1.48, 1.48]}, {"donor": "OH", "B3LYP-D4_lengths_Å": [1.916], "ωB97M-V_bond_orders": [0.71]}], "ωB97M-V_charges_e": {"Mo": 1.88, "O, on average": -0.81, "OH": -0.45}, "most_positive_proton": {"on": "O", "ωB97M-V_charge_e": 0.415, "B3LYP-D4_bond_length_Å": 0.972}, "ωB97M-V_levels_eV": {"highest filled": -10.364, "lowest empty": 0.836}, "ωB97M-V_dipole_D": 4.85, "ωB97M-V_SMD_solvation_energy_kJ_per_mol": -283.3, "CCSD_T1_diagnostic": 0.0261, "B3LYP-D4_zero_point_energy_kJ_per_mol": 55.8, "symmetry_number": 3, "searched": {"relaxations by the learned potential": 528, "constitutions ranked by DFT": 25, "forms that DFT began to relax": 13}, "its_clusters_with_outer_waters": [{"hydrogen_bonds_given_to_the_outer_waters": 1, "hydrogen_bonds_taken_from_them": 7, "ωB97M-V_charge_on_them_e": -0.24, "B3LYP-D4_bonds_to_the_centre_Å": {"O": [1.742, 1.743, 1.754], "OH": [1.863]}, "ωB97M-V_chemical_potential_less_that_with_no_outer_waters_kJ_per_mol": 3.2}, {"hydrogen_bonds_given_to_the_outer_waters": 1, "hydrogen_bonds_taken_from_them": 6, "ωB97M-V_charge_on_them_e": -0.2, "B3LYP-D4_bonds_to_the_centre_Å": {"O": [1.74, 1.747, 1.747], "OH": [1.873]}, "ωB97M-V_chemical_potential_less_that_with_no_outer_waters_kJ_per_mol": 5.3}, {"hydrogen_bonds_given_to_the_outer_waters": 1, "hydrogen_bonds_taken_from_them": 6, "ωB97M-V_charge_on_them_e": -0.19, "B3LYP-D4_bonds_to_the_centre_Å": {"O": [1.739, 1.747, 1.748], "OH": [1.872]}, "ωB97M-V_chemical_potential_less_that_with_no_outer_waters_kJ_per_mol": 5.3}]}, {"species": "C₂H₄O₃", "spin": "singlet", "the_ligands'_movable_protons_are_on": {"alcohol O": 1, "carboxyl O": 1}, "most_positive_proton": {"on": "O", "ωB97M-V_charge_e": 0.424, "B3LYP-D4_bond_length_Å": 0.982}, "ωB97M-V_most_negative_donor's_charge_e": -0.62, "ωB97M-V_levels_eV": {"highest filled": -10.455, "lowest empty": 0.948}, "ωB97M-V_dipole_D": 5.84, "ωB97M-V_SMD_solvation_energy_kJ_per_mol": -55.4, "CCSD_T1_diagnostic": 0.0144, "B3LYP-D4_zero_point_energy_kJ_per_mol": 174.5, "symmetry_number": 1, "searched": {"relaxations by the learned potential": 132, "constitutions ranked by DFT": 1, "forms that DFT began to relax": 4}, "its_clusters_with_outer_waters": [{"hydrogen_bonds_given_to_the_outer_waters": 2, "hydrogen_bonds_taken_from_them": 3, "ωB97M-V_charge_on_them_e": 0.04, "ωB97M-V_chemical_potential_less_that_with_no_outer_waters_kJ_per_mol": 9.9}, {"hydrogen_bonds_given_to_the_outer_waters": 2, "hydrogen_bonds_taken_from_them": 3, "ωB97M-V_charge_on_them_e": 0.03, "ωB97M-V_chemical_potential_less_that_with_no_outer_waters_kJ_per_mol": 11.9}, {"hydrogen_bonds_given_to_the_outer_waters": 2, "hydrogen_bonds_taken_from_them": 4, "ωB97M-V_charge_on_them_e": 0.0, "ωB97M-V_chemical_potential_less_that_with_no_outer_waters_kJ_per_mol": 14.1}]}, {"species": "[MoO₂(C₂H₂O₃)(OH)(H₂O)]⁻", "spin": "singlet", "coordination_number": 6, "shape": "distorted octahedral", "opposite_each_other": ["H₂O and O", "O and carboxyl O of C₂H₂O₃"], "bonds_to_the_centre": [{"donor": "alcohol O of C₂H₂O₃", "B3LYP-D4_lengths_Å": [1.936], "ωB97M-V_bond_orders": [0.72]}, {"donor": "carboxyl O of C₂H₂O₃", "B3LYP-D4_lengths_Å": [2.19], "ωB97M-V_bond_orders": [0.31]}, {"donor": "O", "B3LYP-D4_lengths_Å": [1.714, 1.719], "ωB97M-V_bond_orders": [1.66, 1.66]}, {"donor": "OH", "B3LYP-D4_lengths_Å": [1.933], "ωB97M-V_bond_orders": [0.73]}, {"donor": "H₂O", "B3LYP-D4_lengths_Å": [2.55], "ωB97M-V_bond_orders": [0.12]}], "ωB97M-V_charges_e": {"Mo": 1.86, "C₂H₂O₃": -1.17, "OH": -0.44, "O, on average": -0.67, "H₂O": 0.08}, "most_positive_proton": {"on": "O", "ωB97M-V_charge_e": 0.422, "B3LYP-D4_bond_length_Å": 0.97}, "ωB97M-V_levels_eV": {"highest filled": -9.907, "lowest empty": 0.382}, "ωB97M-V_dipole_D": 5.36, "ωB97M-V_SMD_solvation_energy_kJ_per_mol": -283.6, "CCSD_T1_diagnostic": 0.0225, "B3LYP-D4_zero_point_energy_kJ_per_mol": 232.1, "symmetry_number": 0.5, "searched": {"relaxations by the learned potential": 352, "constitutions ranked by DFT": 61, "forms that DFT began to relax": 18}, "other_forms": [{"form": "[MoO₂(C₂H₂O₃)(OH)]⁻", "spin": "singlet", "shape": "square pyramidal", "donors": {"alcohol O of C₂H₂O₃": 1, "carboxyl O of C₂H₂O₃": 1, "OH": 1, "O": 2}, "free_energy_above_it_with_no_outer_waters_kJ_per_mol": {"ωB97M-V": -7.1, "PBE0-D3(BJ)": -12.2, "r²SCAN-D4": -5.9, "LC-ωPBE-D3(BJ)": -10.6}}, {"form": "[MoO₃(C₂H₃O₃)(H₂O)]⁻", "spin": "singlet", "shape": "octahedral", "donors": {"alcohol OH of C₂H₃O₃": 1, "carboxyl O of C₂H₃O₃": 1, "O": 3, "H₂O": 1}, "the_ligands'_movable_protons_are_on": {"alcohol O, bound to the centre": 1}, "free_energy_above_it_with_no_outer_waters_kJ_per_mol": {"ωB97M-V": 23.7, "PBE0-D3(BJ)": 25.3, "r²SCAN-D4": 26.9, "LC-ωPBE-D3(BJ)": 24.8}}], "B3LYP-D4_harmonic_wavenumbers_cm⁻¹": "62 88 110 136 149 171 179 189 227 241 261 290 314 352 393 416 520 543 555 578 584 723 747 888 927 955 1013 1118 1232 1325 1364 1423 1593 1661 3022 3076 3760 3783 3836", "B3LYP-D4_atoms_Å": "Mo 0.000 0.000 0.000; O -0.990 -0.083 -1.662; C -1.486 -1.266 -2.227; C -1.248 -2.432 -1.274; O -0.629 -2.088 -0.193; O -1.618 -3.580 -1.540; H -0.978 -1.487 -3.184; H -2.568 -1.181 -2.431; O 0.216 -0.608 1.822; O 1.601 -0.173 -0.587; O -0.202 1.677 0.317; O -2.424 -0.008 0.794; H 0.211 -1.570 1.950; H -2.783 -0.910 0.804; H -2.478 0.286 1.717", "forms_compared_with_outer_waters": {"about": "Each is from its own search, and as DFT left it. Their free energies are by ωB97M-V and the learned potential's vibrations, and are unsure by about 10 kJ/mol. ", "forms": [{"form": "[MoO₂(C₂H₂O₃)(OH)(H₂O)]⁻", "spin": "singlet", "shape": "octahedral", "donors": {"alcohol O of C₂H₂O₃": 1, "carboxyl O of C₂H₂O₃": 1, "OH": 1, "O": 2, "H₂O": 1}, "free_energy_kJ_per_mol": 0}, {"form": "[MoO₂(C₂H₂O₃)(OH)]⁻", "spin": "singlet", "shape": "square pyramidal", "donors": {"alcohol O of C₂H₂O₃": 1, "carboxyl O of C₂H₂O₃": 1, "OH": 1, "O": 2}, "free_energy_kJ_per_mol": 6}]}, "its_clusters_with_outer_waters": [{"hydrogen_bonds_given_to_the_outer_waters": 3, "hydrogen_bonds_taken_from_them": 7, "ωB97M-V_charge_on_them_e": -0.15, "B3LYP-D4_bonds_to_the_centre_Å": {"alcohol O of C₂H₂O₃": [1.938], "carboxyl O of C₂H₂O₃": [2.165], "O": [1.722, 1.73], "OH": [1.922], "H₂O": [2.426]}, "ωB97M-V_chemical_potential_less_that_with_no_outer_waters_kJ_per_mol": -6.0}], "the_first_cluster's_B3LYP-D4_atoms_Å": "Mo 0.000 0.000 0.000; O -0.963 0.100 -1.679; C -1.335 -1.019 -2.437; C -1.025 -2.279 -1.642; O -0.515 -2.044 -0.492; O -1.232 -3.423 -2.085; H -0.773 -1.055 -3.388; H -2.411 -0.993 -2.678; O 0.329 -0.838 1.698; O 1.615 -0.058 -0.619; O -0.239 1.633 0.494; O -2.267 -0.290 0.815; H 0.316 -1.824 1.787; H -2.372 -1.217 1.164; H -2.413 0.281 1.609; O -2.710 -1.325 4.411; H -2.633 -0.413 4.041; H -1.928 -1.433 4.974; O 0.858 -4.723 -0.444; H 0.089 -4.460 -0.988; H 1.540 -4.039 -0.659; O -0.267 2.540 3.130; H -0.227 2.427 2.157; H 0.437 1.929 3.444; O 2.745 -2.740 -0.873; H 2.291 -1.876 -0.924; H 3.165 -2.721 0.020; O 3.797 -2.503 1.687; H 3.760 -1.513 1.673; H 3.064 -2.768 2.264; O 3.598 0.231 1.450; H 2.974 0.223 0.695; H 3.036 0.458 2.222; O 1.691 0.592 3.510; H 1.160 -0.017 2.933; H 1.842 0.108 4.336; O 0.180 -3.556 1.955; H 0.435 -4.039 1.126; H 0.576 -4.045 2.690; O -2.513 -2.721 2.018; H -1.608 -3.101 1.997; H -2.588 -2.316 2.914; O -2.577 1.121 3.152; H -3.327 1.725 3.264; H -1.759 1.680 3.241; O -2.383 -3.671 -4.586; H -2.607 -4.608 -4.682; H -1.975 -3.601 -3.691; O -4.294 0.293 -0.979; H -3.577 0.073 -0.339; H -5.114 0.169 -0.479"}], "run_times": ["a search by a learned potential (OrbMol-v2, with a cheap continuum), with single points by B3LYP-D4 in C-PCM water in PySCF, 3 runs (3 to 15 atoms): 18 to 80 s each on 8 vCPUs (AMD EPYC).", "relaxation of the likeliest forms by B3LYP-D4 in C-PCM water, in PySCF, 6 runs (3 to 9 atoms): 17 to 194 s each on 4 vCPUs (AMD EPYC).", "a search by a learned potential (OrbMol-v2, with a cheap continuum), with single points and forces by B3LYP-D4 in C-PCM water in PySCF, 2 runs (15 to 21 atoms): 166 to 499 s each on 8 vCPUs (AMD EPYC).", "a search by a learned potential (OrbMol-v2, with a cheap continuum and a closed-shell stand-in for the centre), with single points by B3LYP-D4 in C-PCM water in PySCF (15 atoms): 79 s on 8 vCPUs (AMD EPYC).", "a search by a learned potential (OrbMol-v2, with a cheap continuum and a closed-shell stand-in for the centre), with single points and forces by B3LYP-D4 in C-PCM water in PySCF, 2 runs (15 to 21 atoms): 181 to 584 s each on 8 vCPUs (AMD EPYC).", "vibrations by B3LYP-D4 in C-PCM water, in PySCF, 3 runs (3 to 9 atoms): 5 to 74 s each on 4 vCPUs (AMD EPYC).", "def2-TZVPD single points in PySCF, in four functionals in SMD water, and in ωB97M-V also in C-PCM and a vacuum, 14 runs (3 to 15 atoms): 11 to 511 s each on 4 vCPUs (AMD EPYC, Intel Xeon).", "a search for forms with more bound waters by a learned potential (OrbMol-v2, with a cheap continuum), with single points by B3LYP-D4 in C-PCM water in PySCF, 2 runs (12 to 18 atoms): 42 to 43 s each on 8 vCPUs (AMD EPYC).", "a search of outer waters by a learned potential (OrbMol-v2, with a cheap continuum), 8 runs (42 to 51 atoms): 580 to 882 s each on 32 vCPUs (AMD EPYC, Intel Xeon).", "relaxation with outer waters by B3LYP-D4 in C-PCM water, in PySCF, 13 runs (42 to 51 atoms): 409 to 1,444 s each on 16 vCPUs (AMD EPYC, Intel Xeon).", "a search of outer waters by a learned potential (OrbMol-v2, with a cheap continuum), with a closed-shell stand-in for the centre, 5 runs (42 to 51 atoms): 408 to 1,277 s each on 32 vCPUs (AMD EPYC, Intel Xeon).", "vibrations with outer waters by B3LYP-D4 in C-PCM water, in PySCF, 8 runs (42 to 51 atoms): 1,393 to 2,600 s each on 32 vCPUs (AMD EPYC, Intel Xeon).", "def2-TZVPD single points in PySCF, in three functionals in SMD water, 8 runs (42 to 51 atoms): 509 to 1,659 s each on 16 vCPUs (AMD EPYC, Intel Xeon).", "relaxation of the likeliest forms by B3LYP-D4 in C-PCM water, in PySCF, 2 runs (15 to 18 atoms): 543 to 568 s each on 8 vCPUs (AMD EPYC).", "vibrations by B3LYP-D4 in C-PCM water, in PySCF, 3 runs (12 to 15 atoms): 111 to 273 s each on 16 vCPUs (AMD EPYC)."]}